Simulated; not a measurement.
{"formula": "C6H6ClNO2", "space_group": "P2_1/m", "property": "lattice thermal conductivity", "of": {"temperature_K": 600}, "method": {"name": "the phonons' Boltzmann equation by relaxation times, with three-phonon and isotope scattering, and wave-like tunnelling between branches, on forces from r²SCAN+rVV10", "program": "The DFT code and phono3py 4.13, with our own scripts for the force constants", "known_error": "In our tests near 300 K, some in PBEsol, crystals that were too anharmonic for this method or had imaginary modes came out at 0.3 to 4 times the measured value."}, "notes": ["Hydrogen's zero-point motion is large, and its effect on the force constants is left out. An element's sites are numbered in the order in which the structure lists them.", "Wavevectors q are in the reciprocal axes of the conventional cell.", "The remaining notes are on the crystal's structure and ground state.", "In a crystal of molecules, the gap in r²SCAN+rVV10 was typically 35 to 45% narrower than by G₀W₀ in our tests."], "caution": "Some of these results are doubtful; see the notes after them.", "values": {"conductivity_W_per_m_K": null}, "structure": {"cell": {"a": 7.116, "b": 6.402, "c": 7.456, "beta": 99.59}, "sites": [["C", "2e", 0.0273, 0.25, 0.2631], ["C", "2e", 0.6359, 0.25, 0.2161], ["C", "2e", 0.6415, 0.25, 0.552], ["C", "2e", 0.7387, 0.25, 0.3907], ["C", "2e", 0.9181, 0.25, 0.0917], ["C", "2e", 0.9373, 0.25, 0.4145], ["H", "2e", 0.1809, 0.25, 0.277], ["H", "2e", 0.3987, 0.25, 0.6308], ["H", "2e", 0.4822, 0.25, 0.183], ["H", "2e", 0.6495, 0.25, 0.9455], ["H", "2e", 0.9777, 0.25, 0.9671], ["H", "2e", 1.0186, 0.25, 0.5517], ["O", "2e", 0.4538, 0.25, 0.5121], ["O", "2e", 0.7314, 0.25, 0.7063], ["N", "2e", 0.7279, 0.25, 0.0746], ["Cl", "2e", 0.2933, 0.25, 0.8457]], "relaxed_in": "r²SCAN+rVV10", "starting_structure": "a measured one from the Crystallography Open Database"}, "ground_state": {"method": "r²SCAN+rVV10", "program": "dft", "energy_above_hull_meV_per_atom": 196, "magnetic_order": "none"}, "notes_on_the_results": {"notes": ["The conductivity isn't settled, since the fitted force constants give imaginary phonons, among them one of 9i cm⁻¹ at q = (1/3, 0, −1/6) (in the Brillouin zone of P2_1/m), moving the atoms mostly along b, with 52% of its kinetic energy on C (13% on C1 and 11% on C5), 21% on Cl and 14% on O, which may be the fit's error or a real instability.", "With the imaginary modes simply left out, phono3py gives 1.2 W/(m K) at 600 K, as a mean over directions, with principal values from 0.29 to 1.8. That is by relaxation times and tunnelling, and without four-phonon scattering. It may be far off, and counts as no value. In our test in DFT, five real crystals with modes of up to 110i cm⁻¹ came out at 0.3 to 1.9 times their measured conductivities.", "In its harmonic spectrum, by frozen waves, a mode at Γ or on the zone's boundary is too soft, beside the calculation's noise, to be sure of its frequency or that it's real.", "The remaining notes are on the crystal's structure and ground state.", "Its volume ends 5% smaller than in the measured structure from which it began. The calculation leaves out thermal and zero-point expansion."]}, "run_times": {"this_property": ["Drawing of randomly displaced supercells: 5 s on 4 vCPUs (AMD EPYC).", "r²SCAN+rVV10 single point, 74 runs: from 5 s (128 atoms, 4 k-points) to 28 s (160 atoms, 2×2×2 k-mesh) on 16 vCPUs, summing to 14 min.", "r²SCAN DFPT permittivity and Born charges with their ground state (32 atoms, 48 k-points, further k-points of its own for the field's response): 15 s on 16 vCPUs (AMD EPYC).", "phono3py, harmonic phonons, after a fit of force constants to given forces (32 atoms, 175 q-points): 6.7 min on 16 vCPUs (Intel Xeon).", "phono3py, phonon Boltzmann transport by relaxation times with three-phonon scattering, after a fit of force constants to given forces (32 atoms, 175 q-points): 9.5 min on 16 vCPUs (Intel Xeon).", "Together these used 8.2 vCPU-hours."]}}